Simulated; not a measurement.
{"formula": "Mg2Pt2Zn3", "space_group": "C2/m", "property": "orbital make-up of the electronic states", "method": {"name": "r²SCAN, with Löwdin's projections of the states", "program": "our DFT code", "known_error": "In our tests on 61 crystals, our DFT code and VASP agreed within 0.05 eV on a centre and 1 point on a share nine times in ten, but another choice of orbitals often changes a share by 10 to 60% of itself, and typically moves a centre by 0.1 eV, or by 0.3 for an early metal's d and 0.7 for a metal's p."}, "notes": ["Our DFT code projects the states on free atoms' orbitals, made orthogonal by Löwdin's method, and our own script averages over energy, so counts and shares are approximate.", "A shell's centre is the mean energy of the middle 80% of its filled states, over all its element's atoms, and its marks are the means around their 10% and 90% points. Its count includes its share of the bonds, so a formally empty shell has one too.", "In our tests against measurement (in arXiv:1505.05245 and arXiv:2007.11150), r²SCAN put the d states of Zn and Cd 1.6 to 3.2 eV too high.", "Energies are from the Fermi level, and states are counted down to −12 eV, or −17 for Zn 3d. A shell may have gaps between its marks, so its centre is a mean and needn't be a level. Weight in a distant band can pull a mark far out, and the centre too.", "Densities of states are of both spins, and are converged to about 5%, except beside narrow peaks and in dips. Those at the Fermi level are averaged over about 0.1 eV, so beside a steep edge they take in its tail.", "These states are calculated without spin–orbit coupling, which would split Pt 5d."], "caution": "Some of these results are doubtful; see the notes after them.", "structure": {"cell": {"a": 9.206, "b": 4.102, "c": 6.525, "beta": 110.68}, "sites": [["Mg", "4i", 0.3509, 0, 0.216], ["Pt", "4i", 0.3557, 0, 0.7956], ["Zn", "2a", 0, 0, 0], ["Zn", "4i", 0.1239, 0, 0.4422]], "relaxed_in": "r²SCAN", "starting_structure": "a calculated one from the Alexandria database"}, "values": {"filled_shells": {"Pt 5d": {"electrons_per_atom": 9.5, "centre_eV": -3.47, "lower_mark_eV": -5.4, "upper_mark_eV": -2.2}, "Zn 3d": {"electrons_per_atom": 10.0, "centre_eV": -7.44, "lower_mark_eV": -7.8, "upper_mark_eV": -6.8}}, "states_at_the_fermi_level_per_eV_per_atom": 0.34, "mean_states_per_eV_per_atom_in_ranges_from_the_fermi_level": {"−1.5 to 0 eV": 0.33, "−0.3 to 0 eV": 0.36, "0 to 0.3 eV": 0.32, "0 to 1.5 eV": 0.29}, "shares_at_the_fermi_level_percent": {"Pt 5d": 15, "Zn 3d": 1, "the rest": 84}, "states_at_the_fermi_level_per_eV_per_atom_of_its_element": {"Pt 5d": 0.18, "Zn 3d": 0.009}}, "ground_state": {"method": "r²SCAN", "program": "our DFT code", "energy_above_hull_meV_per_atom": 37, "magnetic_order": "none"}, "notes_on_the_results": {"notes": ["Within 1.5 eV of the Fermi level the density of states, per eV and atom and averaged over about 0.1 eV, is highest (0.36) at −0.25 eV. Within 1.5 eV of the Fermi level it is lowest (0.26) at the upper end of that range.", "The rest of the states lies in shells that aren't named, such as most elements' outer s, or in no orbital, as between the atoms. At the Fermi level it is so large that the named shells are a poor description. Most metals' empty p shells aren't projected on, so their neighbours' counts and shares take in part of that weight."]}, "run_times": {"this_property": ["Our DFT code, r²SCAN single point with density of states (7 atoms, 600 k-points, 3,564-point k-mesh for the density of states): 27 s on 16 vCPUs (AMD EPYC)."]}}